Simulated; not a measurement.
{"formula": "PtC6N4H12Cl2", "space_group": "P-1", "property": "effective masses", "method": {"name": "r²SCAN+rVV10 without spin–orbit coupling or phonons, as the bare bands' conductivity masses, averaged over each edge's carriers at 300 K", "program": "The DFT code and BoltzTraP2 26.3.1"}, "notes": ["A carrier's mass is the harmonic mean over directions.", "The distance to the next band is the least at one k-point, among the states within 0.1 eV of the edge.", "Spin–orbit coupling on its heavy atoms can change the masses markedly.", "Values are capped at 50 mₑ. A heavier mass is only rough, and the interpolation's noise can make it far too light.", "Coordinates of k are in the reciprocal axes of the conventional cell.", "The remaining notes are on the crystal's structure and ground state.", "In a crystal of molecules, the gap in r²SCAN+rVV10 was typically 35 to 45% narrower than by G₀W₀ in our tests."], "caution": "Some of these results are doubtful; see the notes after them.", "values": {"electron_mass_mₑ": 6.6, "electron_masses_by_direction_mₑ": {"at 11° from b": 2.7, "at 7° from [10−1]": 12, "at 26° from [101]": "over 50"}, "electron_density_of_states_mass_mₑ": 10, "effective_density_of_conduction_states_at_300_K_per_cm3": 8.2e+20, "conduction_bottom_at": "near k = (0.37, −0.48, 0.31)", "distance_to_the_next_conduction_band_eV": 0.39, "hole_mass_mₑ": 3.1, "hole_masses_by_direction_mₑ": {"at 4° from [10−1]": 1.2, "at 16° from [1−10]": 9.5, "at 15° from [111]": 25}, "hole_density_of_states_mass_mₑ": 7.3, "effective_density_of_valence_states_at_300_K_per_cm3": 4.9e+20, "valence_top_at": "near k = (0.13, 0.14, −0.35)", "distance_to_the_next_valence_band_eV": 0.04}, "structure": {"cell": {"a": 5.398, "b": 7.2, "c": 7.605, "alpha": 115.34, "beta": 91.81, "gamma": 93.73}, "sites": [["Pt", "1a", 0, 0, 0], ["C", "2i", 0.3111, 0.1831, 0.7674], ["C", "2i", 0.3111, 0.2122, 0.4682], ["C", "2i", 0.3283, 0.6331, 0.281], ["N", "2i", 0.189, 0.1299, 0.8632], ["N", "2i", 0.4391, 0.2324, 0.6497], ["H", "2i", 0.2238, 0.3527, 0.4908], ["H", "2i", 0.2417, 0.6498, 0.1579], ["H", "2i", 0.1699, 0.0823, 0.417], ["H", "2i", 0.2059, 0.6799, 0.4013], ["H", "2i", 0.3642, 0.4723, 0.2367], ["H", "2i", 0.448, 0.1833, 0.359], ["Cl", "2i", 0.1844, 0.6995, 0.8286]], "relaxed_in": "r²SCAN+rVV10", "starting_structure": "a measured one from the Crystallography Open Database"}, "ground_state": {"method": "r²SCAN+rVV10", "program": "dft", "energy_above_hull_meV_per_atom": 294, "magnetic_order": "none"}, "notes_on_the_results": {"notes": ["Electrons, whose edge lies at a point near k = (0.37, −0.48, 0.31): 2.69 mₑ at 11° from b, 12.4 at 7° from [10−1] and 190 at 26° from [101], with a harmonic mean of 6.55. Their density-of-states mass, with all bands and valleys, is 10.2 mₑ. At the edge's own wavevector, the next band lies 0.82 eV higher. Among the states within 0.1 eV of the edge, that vertical distance falls to about 0.39 eV.", "HSE06 puts the conduction bottom near k = (0.31, −0.45, 0.18), so the electrons' masses may differ from these."], "on_the_method": {"known_error": "We have no test on crystals of molecules or on bands as narrow as its electrons' and holes', whose masses depend strongly on the functional, and whose real carriers often hop as small polarons."}}, "run_times": {"this_property": ["r²SCAN+rVV10 single point with band energies, 6 runs (25 atoms, 45 k-points): from 5 s (bands at 2 k-points) to 13 s (bands at 268 k-points) on 16 vCPUs, summing to 54 s.", "BoltzTraP2, band interpolation and Boltzmann transport (25 atoms, 4 bands, 624 irreducible k-points): 8 s on 4 vCPUs (AMD EPYC).", "Together these used 15 vCPU-minutes."]}}